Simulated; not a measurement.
{"formula": "CeIr2Si2", "space_group": "I4/mmm", "property": "plasma frequency and Fermi velocity", "method": {"name": "r²SCAN", "program": "The DFT code and BoltzTraP2 26.3.1", "known_error": "In our tests on 28 metals, its plasma frequencies missed the measured ones by 13% in the median and were mostly too high, most of all in the magnets Fe and FeSn, at 1.7 and 2.6 times the measured."}, "notes": ["BoltzTraP2 interpolated the bands from 882 irreducible k-points. The sums over the Fermi surface are at 300 K, without spin–orbit coupling, averaged over magnetic domains. The plasma frequency is Drude's, unscreened. All electrons are taken to have one mean free path λ, which isn't calculated. Correlations that make electrons heavier are left out.", "These are the figures of the magnetic order that is given, and can change much with that order.", "Where Ce's 4f states lie at the Fermi level, their correlation can make the real velocity and plasma frequency far lower.", "The remaining notes are on the crystal's structure and ground state.", "r²SCAN leaves the 4f electron of trivalent Ce at the Fermi level, which can make an insulator a metal. A partly filled 4f shell has several states in r²SCAN, and a calculation can end in one that is up to 0.1 eV per atom above the lowest.", "r²SCAN can give a metal moments that are too large, or that the real one lacks, and can choose the wrong order."], "values": {"plasma_frequency_eV": 1.76, "rms_fermi_velocity_1e5_m_per_s": 1.92, "resistivity_times_mean_free_path_1e-16_ohm_m2": 33.6, "lowest_plasma_frequency_eV": 1.7, "highest_plasma_frequency_eV": 1.79, "resistivity_times_mean_free_path_along_best_axis_1e-16_ohm_m2": 31.2, "resistivity_times_mean_free_path_along_worst_axis_1e-16_ohm_m2": 39.7}, "structure": {"cell": {"a": 4.098, "c": 10.125}, "sites": [["Ce", "2a", 0, 0, 0], ["Ir", "4d", 0, 0.5, 0.25], ["Si", "4e", 0, 0, 0.3753]], "relaxed_in": "r²SCAN", "starting_structure": "a measured one from the Crystallography Open Database"}, "ground_state": {"method": "r²SCAN", "program": "dft", "energy_above_hull_meV_per_atom": 0, "magnetic_order": "antiferromagnetic"}, "notes_on_the_results": {"notes": ["The plasma frequency is 1.79 eV in the ab plane and 1.70 along c, with a root mean square of 1.76. On their own k-mesh, these sums have 0.55 states per eV and atom at the Fermi level.", "The resistivity times λ is 31.2 × 10⁻¹⁶ Ω m² in the ab plane and 39.7 along c, with a harmonic mean of 33.6."]}, "run_times": {"this_property": ["r²SCAN single point with band energies, 7 runs (20 atoms, 432 k-points, spin-polarised): from 4.1 min (bands at 320 k-points) to 5.9 min (bands at 309 k-points) on 16 vCPUs (AMD EPYC), summing to 35 min.", "BoltzTraP2, band interpolation and Boltzmann transport, 3 runs (20 atoms): from 6 s (22 bands, 122 irreducible k-points) to 8 s (24 bands, 882 irreducible k-points) on 4 vCPUs, summing to 22 s.", "Together these used 9.5 vCPU-hours."]}}